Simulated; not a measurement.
{"material": "Al0.75Sc0.25N with O on 6.25% of the anion sites and compensating vacancies on 2.08% of the cation sites, as a (0001) film at +1% biaxial strain", "wanted": "its permittivity, stiffness and piezoelectric constants", "series": ["Al0.75Sc0.25N with 3 O on anion sites and 1 cation vacancy, in a cell of 48 formula units, as a film: the strain changes"], "method": "Plane-wave PAW DFT in our DFT code, at 0 K, in a neutral periodic cell of 48 formula units, Al35Sc12N45O3, with a smooth cutoff centred at 570 eV (510 in HSE06). Structures were searched with the learned potential PET-MAD, and relaxed on the forces of r²SCAN+rVV10. The cations are in one fixed quasi-random arrangement. Vacancies and guest anions are on the lowest sites that a search of the stress-free phase found. The film is a bulk cell with no surfaces, whose plane is held at this strain from the same composition's stress-free wurtzite phase (positive is tensile). Its height is free. Values in r²SCAN, PBEsol and LDA are each relaxed again in that functional, on its own lattice. Gaps are between the last filled and the first empty level on four k-points that include Γ, after a search for lower electronic states, and HSE06's are on the r²SCAN+rVV10 structures. Optical permittivities and Born charges are by perturbation theory, on k-points that our DFT code refines. The ions' harmonic response, the stiffness and the Berry phases are by finite differences on the k-point (¼, ¼, ¼).", "definitions": "Permittivities are relative and at fixed strain, stiffnesses are at fixed field, and piezoelectric constants are the proper ones. All are those of one domain, with no part from moving walls, hopping defects or a change of phase. Axis 3 is c, from a cation to the anion that it bonds along c, and the tensors are averaged about it. d33f = e33/C33 and e31f = e31 − e33·C13/C33 are a clamped film's, kt² = e33²/(e33² + ε₀·ε33·C33), and the sound speed is the longitudinal one at open circuit. Stiffnesses are the slopes of the stress in the strained state, and C13 is that of σ3. The effective polar frequency is that at which one vibration with all the Born charges' strength would give the ions' part of the permittivity. The shifts are means along axis 3, for a field or a strain along it, and linearity is tested only there. Coordinations are Hoppe's effective ones.", "known_errors": ["Mean errors of r²SCAN+rVV10 against measurements at room temperature, with marks that were set beforehand: undoped wurtzites' stiffness, 5% on 15 values (mark 10%); undoped wurtzites' piezoelectric constants, 17% on 6 values (mark 20%); undoped wurtzites' static permittivity, 8% on 5 values (mark 15%); AlScN's stiffness, 5% on 14 values (mark 10%) and 8% on 6 changes with doping (mark 50%); AlScN's piezoelectric constants e, 10% on 11 values (mark 20%) and 22% on 2 changes with doping (mark 50%); AlScN's piezoelectric constants d, 13% on 7 values (mark 30%); d33 in wurtzite alloys other than AlScN, 57% on 4 values (mark 30%), which misses; their gain in d33, 37% on 6 changes with doping (mark 50%); AlN alloys' coupling, 36% on 7 values (mark 30%) and 65% on 2 changes with doping (mark 50%), which misses; AlN alloys' sound speed, 6% on 5 values (mark 7%) and 20% on 3 changes with doping (mark 50%); AlN alloys' static permittivity, 19% on 8 values (mark 20%); wurtzites' optical permittivity, 12% on 11 values (mark 10%) and 37% on 5 changes with doping (mark 50%), which misses.", "For AlN and its alloys alone, the sizes were off by these amounts: static permittivity −35 to +15% (9 values); constants e −13 to +24% (14 values); constants d −22 to +28% (9 values); coupling −4 to +94% (7 values); stiffness −16 to +14% (19 values); optical permittivity −6 to −3% (3 values).", "Most alloys' measured values are films' or resonators', and laboratories differ by up to about half, so that error may not all be the method's. Strained films, GaN's piezoelectric constants and hosts other than AlN, GaN and ZnO weren't checked against measurements.", "Against denser k-meshes, in three alloys, the semilocal permittivities, stiffnesses and e33 moved by 0.2% at most, and the shears' e by under 2%.", "In 8 polar cells VASP, along our DFT code's patterns of shifts, differed on average by 12.6% in the ions' part of ε33, 1.2% in e33 and 0.3% in C33.", "In 12 nitride alloys, the standard deviation between two or three quasi-random arrangements was 0 to 8% in e33, 1 to 12% in d33f and 0 to 5% in ε33."], "phases": {"wurtzite": {"static_permittivity_33": {"r²SCAN+rVV10": 11.96, "r²SCAN": 11.96, "PBEsol": 12.85, "LDA": 12.61}, "static_permittivity_11": {"r²SCAN+rVV10": 9.0, "r²SCAN": 9.04, "PBEsol": 9.53, "LDA": 9.33}, "optical_permittivity_33": {"r²SCAN+rVV10": 4.84, "r²SCAN": 4.82, "PBEsol": 5.29, "LDA": 5.22}, "optical_permittivity_11": {"r²SCAN+rVV10": 4.68, "r²SCAN": 4.66, "PBEsol": 5.07, "LDA": 5.02}, "e33_C_per_m2": {"r²SCAN+rVV10": 2.3, "r²SCAN": 2.22, "PBEsol": 2.43, "LDA": 2.55}, "e31_C_per_m2": {"r²SCAN+rVV10": -0.62, "r²SCAN": -0.59, "PBEsol": -0.64, "LDA": -0.68}, "e15_C_per_m2": {"r²SCAN+rVV10": -0.2, "r²SCAN": -0.19, "PBEsol": -0.21, "LDA": -0.23}, "d33f_pm_per_V": {"r²SCAN+rVV10": 10.12, "r²SCAN": 9.68, "PBEsol": 11.98, "LDA": 12.27}, "e31f_C_per_m2": {"r²SCAN+rVV10": -1.82, "r²SCAN": -1.71, "PBEsol": -2.05, "LDA": -2.21}, "thickness_coupling_kt2_percent": {"r²SCAN+rVV10": 18.0, "r²SCAN": 16.9, "PBEsol": 20.4, "LDA": 21.9}, "C33_GPa": {"r²SCAN+rVV10": 227, "r²SCAN": 230, "PBEsol": 203, "LDA": 208}, "C11_GPa": {"r²SCAN+rVV10": 307, "r²SCAN": 305, "PBEsol": 289, "LDA": 303}, "C12_GPa": {"r²SCAN+rVV10": 136, "r²SCAN": 132, "PBEsol": 133, "LDA": 142}, "C13_GPa": {"r²SCAN+rVV10": 119, "r²SCAN": 116, "PBEsol": 117, "LDA": 125}, "C44_GPa": {"r²SCAN+rVV10": 106, "r²SCAN": 106, "PBEsol": 99, "LDA": 104}, "sound_speed_along_c_km_per_s": {"r²SCAN+rVV10": 9.17, "r²SCAN": 9.18, "PBEsol": 8.8, "LDA": 8.88}, "gap_eV": {"r²SCAN+rVV10": 3.66, "r²SCAN": 3.68, "PBEsol": 3.19, "LDA": 3.17, "HSE06": 4.57}, "lattice_constants_A": {"r²SCAN+rVV10": [3.254, 4.951], "r²SCAN": [3.257, 4.964], "PBEsol": [3.26, 4.94], "LDA": [3.235, 4.89]}, "what_explains_them_in_r²SCAN+rVV10": {"c_over_a": 1.522, "mean_u": 0.3974, "least_and_most_buckling_of_a_column_A": [0.06, 0.63], "volume_per_cation_site_A3": 22.69, "density_g_per_cm3": 3.296, "by_element": {"Al": {"coordination": 4.0, "bond_A": 1.903, "bader_charge_e": 2.5, "born_charge_11_33_e": [2.61, 2.73], "shift_against_N_pm_per_MV_per_cm": 0.26, "shift_against_N_pm_per_percent_of_strain": 1.07}, "Sc": {"coordination": 4.1, "bond_A": 2.083, "bader_charge_e": 1.91, "born_charge_11_33_e": [2.99, 3.29], "shift_against_N_pm_per_MV_per_cm": 0.46, "shift_against_N_pm_per_percent_of_strain": 2.07}, "N": {"coordination": 3.8, "bond_A": 1.936, "bader_charge_e": -2.34, "born_charge_11_33_e": [-2.69, -2.81]}, "O": {"coordination": 2.7, "bond_A": 1.877, "bader_charge_e": -1.6, "born_charge_11_33_e": [-2.05, -2.86], "shift_against_N_pm_per_MV_per_cm": 0.04, "shift_against_N_pm_per_percent_of_strain": -0.48}}, "mean_stress_in_the_plane_GPa": 3.3, "vacancies'_and_guest_anions'_sites": [{"what": "cation vacancy", "bonded_sites": ["N", "O", "O", "O"]}, {"what": "O", "bonded_sites": ["Al", "Al", "Al", "vacancy"], "nearest_vacancy_A": 2.0}, {"what": "O", "bonded_sites": ["Al", "Sc", "Sc", "vacancy"], "nearest_vacancy_A": 2.0}, {"what": "O", "bonded_sites": ["Al", "Sc", "Sc", "vacancy"], "nearest_vacancy_A": 2.0}], "effective_polar_frequency_11_33_per_cm": [611, 502], "ions'_part_of_the_permittivity_33": {"linear": 7.12, "between fields of ±1 MV/cm": 7.11}, "with_the_ions_clamped": {"e33_C_per_m2": -0.42, "C33_GPa": 373}, "ions'_part_of_e33_C_per_m2": {"linear": 2.72, "between strains of ±0.5%": 2.72}}}}, "changes": {"from": "Al0.75Sc0.25N with O on 6.25% of the anion sites and compensating vacancies on 2.08% of the cation sites, as a (0001) film at 0% biaxial strain", "the wurtzite phase's static permittivity along c": {"r²SCAN+rVV10": 0.44, "r²SCAN": 0.42, "PBEsol": 0.52, "LDA": 0.53, "methods_agree_on_the_sign": "yes"}, "the wurtzite phase's e33, in C/m²": {"r²SCAN+rVV10": 0.25, "r²SCAN": 0.24, "PBEsol": 0.28, "LDA": 0.29, "methods_agree_on_the_sign": "yes"}, "the wurtzite phase's d33 with its plane clamped, in pm/V": {"r²SCAN+rVV10": 1.94, "r²SCAN": 1.86, "PBEsol": 2.52, "LDA": 2.61, "methods_agree_on_the_sign": "yes"}, "the wurtzite phase's thickness coupling kt², in %": {"r²SCAN+rVV10": 3.9, "r²SCAN": 3.8, "PBEsol": 4.7, "LDA": 5.0, "methods_agree_on_the_sign": "yes"}, "the wurtzite phase's C33, in GPa": {"r²SCAN+rVV10": -24, "r²SCAN": -23, "PBEsol": -24, "LDA": -26, "methods_agree_on_the_sign": "yes"}}, "r²SCAN+rVV10_structure_of_the_wurtzite_phase": {"cell_A": [[9.761, 0.0, 0.0], [0.0, 11.271, 0.0], [0.0, 0.0, 9.901]], "fractional_positions": {"Al": "0.9982 0.0019 0.0021; 0.1544 0.2493 0.0018; 0.9979 0.1629 0.2522; 0.1638 0.4138 0.2553; 0.9933 0.0003 0.5026; 0.1499 0.2515 0.5031; 0.9919 0.1671 0.7531; 0.1531 0.4138 0.7500; 0.9963 0.4982 0.9992; 0.0044 0.6690 0.2527; 0.1572 0.9174 0.2556; 0.9925 0.4980 0.5056; 0.1550 0.7528 0.5078; 0.9906 0.6637 0.7488; 0.1583 0.9196 0.7489; 0.3290 0.1750 0.2620; 0.5037 0.4105 0.2686; 0.5099 0.2460 0.5029; 0.5067 0.7543 0.9959; 0.5072 0.9201 0.2565; 0.5127 0.7520 0.5068; 0.5060 0.9145 0.7474; 0.8341 0.2480 0.0018; 0.6688 0.1611 0.2577; 0.6751 0.9974 0.5051; 0.8332 0.2495 0.5042; 0.6745 0.1653 0.7499; 0.8364 0.4166 0.7556; 0.6707 0.5030 0.9987; 0.8408 0.7486 0.0013; 0.8381 0.9178 0.2544; 0.6790 0.5024 0.5075; 0.8348 0.7498 0.5017; 0.6787 0.6713 0.7545; 0.8405 0.9143 0.7495", "Sc": "0.1628 0.7496 0.9870; 0.3315 0.0039 0.0029; 0.4997 0.2620 0.0005; 0.3323 0.9941 0.4835; 0.3256 0.1662 0.7340; 0.5051 0.4191 0.7318; 0.3330 0.6680 0.2516; 0.3250 0.4918 0.4810; 0.3342 0.6682 0.7319; 0.6757 0.9983 0.9926; 0.8367 0.4129 0.2423; 0.6685 0.6690 0.2399", "N": "0.9996 0.0018 0.1950; 0.1610 0.2502 0.1951; 0.9940 0.1626 0.4443; 0.1378 0.4072 0.4439; 0.9972 0.0046 0.6939; 0.1428 0.2547 0.6928; 0.9942 0.1650 0.9461; 0.0164 0.5081 0.1876; 0.1578 0.7582 0.1969; 0.9980 0.6628 0.4471; 0.1455 0.9109 0.4459; 0.9955 0.5007 0.6977; 0.1464 0.7558 0.7030; 0.9870 0.6544 0.9383; 0.1554 0.9265 0.9398; 0.3315 0.0042 0.2257; 0.5011 0.2464 0.2140; 0.3283 0.1837 0.4583; 0.5229 0.4101 0.4653; 0.3326 0.9830 0.6978; 0.5140 0.2394 0.6944; 0.3190 0.1804 0.9454; 0.3355 0.4859 0.2541; 0.4989 0.7661 0.1856; 0.3332 0.6845 0.4713; 0.5203 0.9109 0.4469; 0.3137 0.4893 0.6964; 0.5223 0.7535 0.6963; 0.5018 0.9110 0.9372; 0.6706 0.9991 0.2042; 0.8324 0.2345 0.1934; 0.6718 0.1615 0.4502; 0.8329 0.4143 0.4522; 0.6743 0.9991 0.7012; 0.8327 0.2522 0.6969; 0.6752 0.1743 0.9400; 0.8332 0.4147 0.9538; 0.6524 0.4907 0.1879; 0.8494 0.7570 0.1928; 0.6713 0.6647 0.4500; 0.8349 0.9143 0.4473; 0.6874 0.5116 0.6985; 0.8363 0.7528 0.6935; 0.6719 0.6687 0.9526; 0.8512 0.9068 0.9402", "O": "0.1305 0.4004 0.9351; 0.5275 0.4258 0.9333; 0.3498 0.6866 0.9402"}}, "run_times": ["one phase's search with PET-MAD, and its r²SCAN+rVV10 relaxations in our DFT code, 2 runs (95 atoms): 926 to 4,198 s each on 4 vCPUs (AMD EPYC).", "one phase's r²SCAN+rVV10 relaxations in our DFT code as a clamped film, with starts and steps from PET-MAD (95 atoms): 118 s on 8 vCPUs (Intel Xeon).", "r²SCAN+rVV10 relaxations and responses to fields and strains, for 1 phase, in our DFT code (95 atoms): 1,480 s on 16 vCPUs (Intel Xeon).", "the phases relaxed again in r²SCAN, in our DFT code, with steps from PET-MAD (95 atoms): 90 s on 8 vCPUs (Intel Xeon).", "r²SCAN relaxations and responses to fields and strains, for 1 phase, in our DFT code (95 atoms): 702 s on 16 vCPUs (AMD EPYC 9755).", "the phases relaxed again in PBEsol, in our DFT code, with steps from PET-MAD (95 atoms): 64 s on 8 vCPUs (Intel Xeon).", "PBEsol relaxations and responses to fields and strains, for 1 phase, in our DFT code (95 atoms): 288 s on 16 vCPUs (AMD EPYC).", "the phases relaxed again in LDA, in our DFT code, with steps from PET-MAD (95 atoms): 77 s on 8 vCPUs (Intel Xeon).", "LDA relaxations and responses to fields and strains, for 1 phase, in our DFT code (95 atoms): 250 s on 16 vCPUs (AMD EPYC).", "HSE06 single points in our DFT code, with a search for lower electronic states (95 atoms): 122 s on 16 vCPUs (Intel Xeon)."]}